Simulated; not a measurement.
{"formula": "TiCuAl", "space_group": "Amm2", "property": "a calculation that gave no result", "of": {"calculation": "magnetocrystalline anisotropy", "settings": {"functional": "r2SCAN", "self-consistent": false}}, "method": {"name": "magnetocrystalline anisotropy, for the crystal as relaxed in r²SCAN", "program": "dft"}, "notes": ["The remaining notes are on the crystal's structure and ground state.", "r²SCAN can give a metal moments that are too large, or that the real one lacks, and can choose the wrong order."], "structure": {"cell": {"a": 8.067, "b": 5.054, "c": 8.534}, "sites": [["Ti", "4c", 0.1797, 0, 0], ["Ti", "4c", 0.3075, 0, 0.3271], ["Cu", "2a", 0, 0, 0.4932], ["Cu", "2b", 0.5, 0, 0.8259], ["Cu", "4d", 0, 0.2401, 0.2512], ["Al", "4c", 0.2373, 0, 0.6692], ["Al", "4e", 0.5, 0.2436, 0.0704]], "relaxed_in": "r²SCAN", "starting_structure": "a calculated one from the Materials Project"}, "ground_state": {"method": "r²SCAN", "program": "dft", "energy_above_hull_meV_per_atom": 35, "magnetic_order": "ferromagnetic"}, "notes_on_the_results": {"notes": ["The anisotropy is not settled, since the spins' response to spin–orbit coupling could not be solved.", "The remaining notes are on the crystal's structure and ground state.", "The crystal lies 35 meV per atom above another structure of this formula, one from our own calculations in space group Cmcm."]}, "run_times": {"this_calculation": ["r²SCAN single point with force-theorem magnetic anisotropy, stopped by an error (12 atoms, 256 k-points, spin-polarised): 63 s on 16 vCPUs (Intel Xeon)."]}}